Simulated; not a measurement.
{"formula": "Y4Rh9Si5", "space_group": "R-3m", "property": "Bader charges", "method": {"name": "r²SCAN, with Bader's analysis of the density", "program": "our DFT code", "known_error": "In our tests on over 100 crystals, our DFT code's and VASP's mean charges of an element differed by 0.01 e in the median, and by about 0.3 e at most, in perchlorates, where our DFT code's match a calculation with all the electrons."}, "notes": ["Sites are numbered by element in the order of the structure's list, and are given only where an element's atoms differ by 0.05 e or more.", "A Bader charge is not an oxidation state: in a salt it's usually smaller, and in an alloy it also counts how the atoms share the space.", "Our own script averages the atoms' charges, and gives any maximum of the density on a bond between two like atoms of a non-metal or metalloid to those atoms.", "Electrons between the atoms, as in an electride, count as an atom's unless the density has a maximum there."], "structure": {"cell": {"a": 5.507, "c": 33.471}, "sites": [["Y", "6c", 0, 0, 0.3512], ["Y", "6c", 0, 0, 0.4489], ["Rh", "9d", 0.5, 0, 0.5], ["Rh", "18h", 0.1663, 0.8337, 0.9414], ["Si", "3a", 0, 0, 0], ["Si", "6c", 0, 0, 0.1118], ["Si", "6c", 0, 0, 0.2216]], "relaxed_in": "r²SCAN", "starting_structure": "a calculated one from the Materials Project"}, "values": {"mean_charges_e": {"Y": 1.73, "Rh": -1.06, "Si": 0.53}, "charges_of_unlike_sites_e": {"Y1": 1.67, "Y2": 1.8, "Rh1": -1.01, "Rh2": -1.09, "Si1": 0.08, "Si2": 0.68, "Si3": 0.59}, "mean_basin_volumes_Å3": {"Y": 14.8, "Rh": 19.2, "Si": 12.1}}, "ground_state": {"method": "r²SCAN", "program": "our DFT code", "energy_above_hull_meV_per_atom": 27, "magnetic_order": "none"}, "run_times": {"this_property": ["Our DFT code, r²SCAN single point with Bader charges (18 atoms, 392 k-points): 24 s on 16 vCPUs (AMD EPYC)."]}}